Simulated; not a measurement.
{"formula": "Cr4PtGa17", "space_group": "F-43m", "property": "magnetic ground state among collinear orders", "method": {"name": "r²SCAN", "program": "dft", "known_error": "On metals of V to Ni other than oxides and halides in our tests, it told rightly whether a magnet has a net moment or is an antiferromagnet in 82 of 96, made strong magnets' net moments 14% too large on average, and gave moments to 13 of 22 that have no magnetic order. Its competing phases and elements may have used any of our builds. Put on one zero, their energies agreed within 0.13 meV per atom in nine of ten, but about one magnetic run in fifty ended in another state."}, "notes": ["The moments are spins alone, and a site's is that within a sphere whose radius is about 0.4 of its atom's shortest bond.", "A label such as Ga4 counts that element's sites, in the structure's order.", "The values with spin–orbit coupling rest on a further run, with no atom moved and the spins started along c. All the others leave it out.", "r²SCAN puts the magnetic metals Cr, Fe and Co too low in energy beside many of their compounds, so one that has been made can seem unstable, most of all where that element is among its competing phases.", "Plain r²SCAN's moments in the antiferromagnetic metals that we tested were about right where the measured ones are large, but 1 to 2 μB too high where those are about 2 μB or less. Plain r²SCAN also gives moments, small or large, to many metals that have no magnetic order."], "caution": "Some of these results are doubtful; see the notes after them.", "values": {"magnetic_order": "antiferromagnetic", "kind_of_order_is_decided_in_this_method": false, "net_moment_μB_per_formula_unit": 0.0, "site_moments_μB": {"Cr": [1.54, -1.54], "Ga4": [0.05, -0.05, 0.0]}, "with_spin_orbit": {"sizes_of_spin_moments_μB": {"Cr": 1.54}}, "without_it_on_the_same_k_points": {"sizes_of_spin_moments_μB": {"Cr": 1.55}}, "list_of_orders": [{"order": "spins opposed in half of the Cr–Cr pairs at 3.02 Å, half at 4.94 Å and half at 6.96 Å", "energy_meV_per_magnetic_atom": -32}, {"order": "the ground state's order (spins opposed in 2/3 of the Cr–Cr pairs at 3.02 Å, 2/3 at 4.94 Å and 2/3 at 6.96 Å)", "energy_meV_per_magnetic_atom": -32}, {"order": "spins opposed in 2/3 of the Cr–Cr pairs at 3.02 Å, 2/3 at 4.94 Å and 1/3 at 6.96 Å", "energy_meV_per_magnetic_atom": -17.8}, {"order": "spins opposed in none of the Cr–Cr pairs at 3.02 Å, 2/3 at 4.94 Å and 2/3 at 6.96 Å (0.9 μB on Cr)", "energy_meV_per_magnetic_atom": -16.7}, {"order": "parallel spins (0.4 μB on Cr)", "energy_meV_per_magnetic_atom": 0}]}, "measured": ["Measured on Cr4PtGa17 (rhombohedral half-Heusler-type with breathing pyrochlore Cr lattice, R3m): saturation moment per atom 0.04545 μB (2 K, VSM magnetisation).", "Measured on Cr4PtGa17 (rhombohedral half-Heusler-type with breathing pyrochlore Cr lattice, R3m): saturation moment per atom 0.04273 μB (2 K, VSM magnetisation)."], "structure": {"cell": {"a": 11.317}, "sites": [["Cr", "16e", 0.5945, 0.5945, 0.5945], ["Pt", "4a", 0, 0, 0], ["Ga", "4c", 0.25, 0.25, 0.25], ["Ga", "16e", 0.3724, 0.3724, 0.3724], ["Ga", "24f", 0.216, 0, 0], ["Ga", "24g", 0.5665, 0.25, 0.25]], "relaxed_in": "r²SCAN", "starting_structure": "a calculated one from the Open Quantum Materials Database"}, "ground_state": {"method": "r²SCAN", "program": "dft", "energy_above_hull_meV_per_atom": 39}, "notes_on_the_results": {"notes": ["By their coarse meshes of k-points, the list's energies can be several meV off.", "The magnetic order is undecided, since the lowest states are too close to rank with confidence. One of them has a net moment of 0.9 μB per formula unit, and the values are for another. Spins are opposed in 2/3 of the Cr–Cr pairs at 3.03 Å. The spins form alternating (100) layers, 2.1 to 3.5 Å apart.", "This is the lowest state found from 13 collinear starts. The list's distances and energies, per Cr, are from rougher runs with fewer k-points, on the structure relaxed from parallel spins. With the two compared states relaxed and with the full k-points, this state lies 39 meV per Cr below parallel spins. The order that is lowest in the list ends 1.1 meV per Cr above this one. The list leaves out further states, from +7.4 up."]}}